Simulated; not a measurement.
{"material": "amorphous Al₆₅Si₃₅ oxide", "nominal_atomic_percent": {"Al": 24.3, "O": 62.62, "Si": 13.08}, "how_its_cells_were_made": "The learned potential PET-MAD-S 1.6 cooled 6 melts of about 99 atoms (starting temperature 3600 to 4100 K) at 80 to 91 K/ps, with its pressure corrected to DFT's, to 45% of their starting temperature, and then to 300 K in a few ps. VASP, in r²SCAN+rVV10 without spin, then relaxed each glass's atoms and volume at 0 K. Springs kept the hot anions from pairing. So fast a quench leaves more disorder than a real glass has, and the composition may really crystallise or unmix.", "cells": 6, "density": {"method": "The volume that VASP's r²SCAN+rVV10 gave after the learned potential's quench.", "known_error": "It was 4% from the measured density (root mean square) in 45 oxide glasses and dense films.", "g_per_cm3": 2.87}, "thermal_conductivity": {"method": "Calculated by the harmonic theory of Allen and Feldman, in r²SCAN+rVV10 without spin, by our plane-wave PAW DFT code. That relaxed each cell's atoms again at its volume, to 0.003 eV/Å, and found its force constants by perturbation theory, at 500 eV and Γ. They were interpolated to 4×4×4 wavevectors, with the long-ranged forces of the Born charges. A mode's diffusivity sums its couplings to the others by the heat flux, and we gave that sum's delta function a Gaussian's standard deviation of 1.5 to 1.6 meV, which is four spacings of the lower half of the modes. The modes have Bose–Einstein statistics, and the structure is frozen at every temperature. Anharmonicity, the long free paths of sound waves, any electrons' heat and a film's interfaces are left out.", "known_error": "It usually reads low, and it failed its check on films. For about 55 bulk oxide glasses at room temperature, it gave a median 0.8 of the measured value, and 0.65 to 1.1 for eight in ten. About a quarter of those were measured as diffusivities, which we multiplied by our own heat capacities. For 19 oxide and nitride films the median was 0.8 too, but that range was 0.5 to 1.6, and it predicted the changes between one laboratory's films no better than assuming none. In–Zn and In–Ga–Zn oxides read 0.45 to 0.75, and no oxide of Hf or Zr could be checked. Other temperatures are nearly unchecked, and the cold values can be much lower still, as Si₃N₄'s was at 100 K.", "numerical_tests": "In tests on three to fourteen oxide cells each, other k-points, a higher cutoff or HSE06 moved the value at 300 K by under 2%. Twice the atoms moved Al₂O₃'s by 2%, and SiO₂'s by −1 ± 8%. VASP's force constants, with our own sum, agreed within 3% in two cells.", "cautions": ["Some of these results are doubtful; see the notes after them."], "at_300_k_w_per_m_k": 1.19, "its_standard_error_over_the_cells": 0.01, "by_cell_at_300_k_w_per_m_k": {"1": 1.19, "2": 1.14, "3": 1.19, "4": 1.2, "5": 1.19, "6": 1.25}, "thermal_diffusivity_at_300_k_mm2_per_s": 0.542, "by_temperature_w_per_m_k": {"100 K": 0.497, "150 K": 0.755, "200 K": 0.947, "250 K": 1.09, "300 K": 1.19, "400 K": 1.33, "500 K": 1.41, "600 K": 1.46}, "notes_on_the_results": {"cautions": ["In cell 6, some interpolated modes away from Γ are imaginary, and are left out.", "In cell 6, halving or doubling the Gaussian changes the value at 100 K by 11%."]}}, "minimum_thermal_conductivity": {"method": "Cahill and Pohl's formula, for comparison, with the speeds of sound from Voigt's averages of VASP's r²SCAN+rVV10 elastic constants. For those a learned potential proposed how the ions follow a strain.", "known_error": "For about 75 oxides and nitrides, the value at 300 K was a median 1.0 times the measured one, and 0.7 to 1.6 for eight in ten. Such cells' Young's moduli average about a fifth under the measured ones, so the speeds are probably a tenth low.", "longitudinal_and_transverse_speeds_km_per_s": [7.04, 4.01], "at_300_k_w_per_m_k": 1.3, "at_high_temperature_w_per_m_k": 1.6}, "thermodynamics": {"method": "Our harmonic sums over the same r²SCAN+rVV10 modes of our DFT code, at constant volume.", "known_error": "They weren't checked against measurements. They leave out anharmonicity, expansion, the glass transition and the configurational entropy.", "heat_capacity_j_per_g_k": {"100 K": 0.238, "150 K": 0.404, "200 K": 0.549, "250 K": 0.669, "300 K": 0.767, "400 K": 0.908, "500 K": 0.998, "600 K": 1.06}, "vibrational_entropy_at_300_k_j_per_k_and_mole_of_atoms": 13.4, "zero_point_energy_mev_per_atom": 96.3}, "vibrations": {"method": "Our sums over the same harmonic r²SCAN+rVV10 modes and Allen–Feldman diffusivities of our DFT code, with the cells pooled. A participation ratio is 1 where all atoms share a mode's energy equally.", "known_error": "They weren't checked against measurements. In four cells of various glasses, VASP's wavenumbers agreed within about 5 cm⁻¹ (root mean square). So small a cell describes the lowest band poorly, and overstates a localised mode's participation ratio.", "columns": ["per cent of the modes", "their mean diffusivity in mm²/s", "per cent of the conductivity at 300 K", "their mean participation ratio at Γ", "per cent of the infrared intensity at Γ, by the Born charges of every cell"], "by_wavenumber_per_cm": {"0 to 100": [3.2, 1.16, 10.9, 0.39, 0.3], "100 to 200": [11.3, 0.724, 23.1, 0.49, 1.5], "200 to 300": [14.0, 0.624, 23.0, 0.47, 3.0], "300 to 400": [13.8, 0.535, 17.4, 0.49, 7.6], "400 to 500": [11.7, 0.445, 10.7, 0.48, 10.7], "500 to 600": [9.8, 0.388, 6.5, 0.41, 10.1], "600 to 700": [8.9, 0.313, 3.9, 0.35, 11.7], "700 to 800": [8.0, 0.257, 2.3, 0.29, 14.6], "800 to 900": [5.4, 0.211, 1.0, 0.17, 10.7], "900 to 1000": [4.9, 0.138, 0.5, 0.12, 9.2], "1000 to 1100": [5.0, 0.172, 0.4, 0.12, 10.9], "1100 to 1200": [3.3, 0.195, 0.2, 0.07, 8.5], "1200 to 1300": [0.6, 0.108, 0.0, 0.03, 1.2]}}, "dielectric_response": {"method": "Perturbation theory in r²SCAN+rVV10 by our DFT code, on a shifted 2×2×2 mesh, with the ions' part from the harmonic modes at Γ. One soft mode can dominate that part in a cell, so these are medians over every cell.", "known_error": "These weren't themselves checked against measurements. In 356 oxide cells both constants were a median 2% above those of a method in VASP, whose static constant erred by about 25% against measured oxides. That one was 1.6 to 1.8 times too high for five of nine films with much La or Zr, and only 0.4 to 0.6 of the four highest measured constants, those of Nb₂O₅, SrTa₂O₆, LaLuO₃ and a bismuth borate.", "electronic_dielectric_constant": 2.6, "static_dielectric_constant": 6.86, "mean_born_charges_e": {"Al": 2.77, "O": -1.74, "Si": 3.17}}, "run_times": ["r²SCAN+rVV10 relaxation, perturbation theory with a field and Allen–Feldman sums in our DFT code, 6 runs (99 atoms): 303 to 379 s each on 16 vCPUs (AMD EPYC)."]}